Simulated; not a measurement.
{"formula": "KV(HPO3)2", "space_group": "Cmc2_1", "property": "vacancy", "of": {"defect": "V vacancy", "charge": 0}, "method": {"name": "r²SCAN+U (U = 1 eV on V) supercell, relaxed in a fixed cell", "program": "dft", "known_error": ""}, "notes": ["It is in a ferromagnetic supercell of 96 atoms that repeats every 10.6 Å.", "With a U, the energy of elemental V has a shift that is fitted to measured formation enthalpies.", "In the compound the chemical potential of V is at most its element's, and wherever it is lower, the vacancy costs less by as much.", "Only the neutral defect was calculated, though in a crystal with a gap a charged one may cost less.", "The remaining notes are on the crystal's structure and ground state.", "In our tests on oxides, the gap in r²SCAN with a U missed measured ones by 0.5 eV on average, and was about as often too wide as too narrow.", "r²SCAN+U can choose the wrong magnetic order, or give one to a crystal that really has none.", "With a U, an order of the d orbitals can distort a crystal far more than it really does."], "caution": "The crystal's structure or ground state is in some doubt; see the notes after the results.", "values": {"formation_energy_with_its_atom_put_in_its_element_eV": 7.55, "element_as": "V's fitted energy", "change_of_net_moment_muB": -5.0}, "structure": {"cell": {"a": 5.318, "b": 9.311, "c": 12.186}, "sites": [["K", "4a", 0, 0.1646, 0], ["V", "4a", 0, 0.1683, 0.2954], ["H", "4a", 0, 0.1674, 0.5506], ["H", "4a", 0, 0.4984, 0.7386], ["P", "4a", 0, 0.1661, 0.6649], ["P", "4a", 0, 0.4978, 0.8527], ["O", "4a", 0, 0.0089, 0.6975], ["O", "4a", 0, 0.3472, 0.394], ["O", "8b", 0.2358, 0.4175, 0.8924], ["O", "8b", 0.2383, 0.2463, 0.6983]], "relaxed_in": "r²SCAN+U (U = 1 eV on V)", "starting_structure": "a calculated one from the Materials Cloud three-dimensional crystals database, as copied in the data set Massive Atomic Diversity"}, "ground_state": {"method": "r²SCAN+U", "program": "dft", "energy_above_hull_meV_per_atom": 0, "magnetic_order": "ferromagnetic", "kind_of_order_is_decided_in_this_method": false}, "notes_on_the_results": {"notes": ["Relaxing moves the nearest atoms: 6 O by 0.30 to 1.17 Å outwards. The distances that shorten by 0.4 Å or more, to under 3.6 Å, are 2 K–O from 3.96 to 2.58 Å, 4 O–V from 4.20 to 3.57 Å, 2 O–P from 3.29 to 2.82 Å, 2 O–P from 3.69 to 3.19 Å, 8 O–P from 3.86 to 3.42 Å, 4 O–O from 3.84 to 2.96 Å and 24 more, which may include new bonds. Further out, 5 H move by 0.8 to 1.1 Å.", "The crystal's gap in r²SCAN+U is 1.28 eV, and the vacancy leaves 6.0 empty states in it, about 0.4 eV above the valence band (from −0.2 to 0.7 eV in this cell).", "If V's charge in the crystal is +3, as was assumed, its vacancy leaves three holes. A U can hold them on single atoms, so relaxations were started with them on chosen atoms, and with none chosen. In the lowest, they go partly to 1 V at 5.3 Å and 2 V at 5.4 Å from the empty site. The moment within those atoms' spheres is 0.9 to 1.0 μB, against 1.6 in the crystal. Of the four starts, one ended in that state. The start on 1 V at 5.3 Å and 2 V at 5.4 Å ended with them partly on 1 V at 5.3 Å, 2 V at 5.4 Å and 1 V at 6.9 Å, 0.07 eV higher. The start on 1 V at 5.3 Å, 1 V at 5.4 Å and 1 V at 6.8 Å ended with them partly on 1 V at 5.3 Å and 2 V at 5.4 Å, 0.04 eV higher. The start on 1 V at 5.3 Å, 1 V at 6.8 Å and 1 V at 6.9 Å ended with them partly on 1 V at 5.3 Å and 2 V at 5.4 Å, 0.09 eV higher. No start put a lone hole on a single anion. Other placements may be lower.", "A learned potential (PET-OMat) gave DFT its first guess. It also pushed the atoms around this vacancy to look for other minima, and the lowest that it reached in that way led DFT to a higher form. Five further starting structures for DFT had a new bond or two between the vacancy's anions, or one anion moved into the empty site. Those gave no clearly lower form. Also relaxed: the same site from a pushed guess, 0.04 eV higher (its largest move is O's 1.60 Å and its shortest new contact is H–O at 2.31 Å); the same site from a starting structure with bonded anions, 0.09 eV higher (its largest move is O's 1.60 Å and its shortest new contact is K–O at 2.58 Å); the same site from a starting structure with an anion in the empty site, 0.10 eV higher (its largest move is O's 1.61 Å and its shortest new contact is H–O at 2.31 Å); the same site from a starting structure with bonded anions, 0.10 eV higher.", "The remaining notes are on the crystal's structure and ground state.", "The crystal's relaxation began in space group P6_3mc with 24 atoms in the primitive cell, and didn't keep that symmetry.", "The magnetic order is undecided, since the lowest states are too close to rank with confidence.", "The gap depends on the order: in r²SCAN+U and on the same k-points, another state, with opposed spins and no net moment, has a gap that is 0.33 eV wider."]}, "run_times": {"this_property": ["The learned potential PET-OMat, relaxations of a supercell with a vacancy (95 atoms, 1 defect position): 7.7 min on 16 vCPUs (AMD EPYC).", "r²SCAN+U relaxation in a fixed cell, 24 runs (6 k-points, spin-polarised): from 2.0 min (95 atoms, 9 steps) to 8.5 min (95 atoms, 24 steps) on 16 vCPUs, summing to 2.1 h.", "r²SCAN+U single point (24 atoms, 24 k-points, spin-polarised): 15 s on 4 vCPUs (AMD EPYC).", "r²SCAN+U single point, 6 runs (spin-polarised): from 15 s (24 atoms, 108 k-points) to 5.8 min (95 atoms, 3×3×3 k-mesh) on 16 vCPUs (AMD EPYC), summing to 15 min.", "Together these used 40 vCPU-hours.", "Its runs, timed or not, include those on the perfect crystal, but not any shared ones behind its element's energy."]}}